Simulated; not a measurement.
{"formula": "Cu6SnWS8", "space_group": "P-4m2", "property": "electric field gradients and quadrupole couplings", "method": {"name": "r²SCAN", "program": "dft", "known_error": "In our tests on 74 crystals, 83 quadrupole couplings of various elements lay typically 10% from the measured ones, and within 25% four times in five, though small ones can be far off."}, "notes": ["The gradients are for atoms at rest. Vzz is the tensor's principal value of largest size. A coupling is the size of eQVzz/h, for the isotope's tabulated quadrupole moment Q (Stone, IAEA, INDC(NDS)-0833, 2021). A site's number counts its element's sites in the structure's order.", "Spin–orbit coupling is left out, which can move the gradients at and beside Sn and W. In our tests it moved some heavy elements' by next to nothing, and Bi's in Bi₂Se₃ by over half.", "We haven't compared a gradient at W with measurement, so the known error doesn't cover it.", "The remaining notes are on the crystal's structure and ground state.", "The ground state's two gaps alone don't show whether spin–orbit coupling has inverted the bands.", "r²SCAN puts Cu's and Ag's filled d levels too high, so such a compound's gap is typically 0.6 to 1.1 eV too narrow, and can close."], "caution": "Some of these results are doubtful; see the notes after them.", "structure": {"cell": {"a": 7.567, "c": 5.236}, "sites": [["Cu", "2g", 0, 0.5, 0.4933], ["Cu", "4h", 0.249, 0.249, 0], ["Sn", "1c", 0.5, 0.5, 0.5], ["W", "1d", 0, 0, 0.5], ["S", "4j", 0.2432, 0, 0.7449], ["S", "4k", 0.2349, 0.5, 0.7626]], "relaxed_in": "r²SCAN", "starting_structure": "a calculated one from the Materials Project"}, "values": {"sites": {"Cu1": {"Vzz_1e21_V_per_m2": -4.02, "asymmetry": 0.49, "Vzz_axis": "at right angles to c", "isotope": "63Cu", "quadrupole_coupling_size_MHz": 21.4, "highest_NQR_line_MHz": 11.1}, "Cu2": {"Vzz_1e21_V_per_m2": 4.37, "asymmetry": 0.37, "Vzz_axis": "at 77° to its shortest bond (to S)", "isotope": "63Cu", "quadrupole_coupling_size_MHz": 23.2, "highest_NQR_line_MHz": 11.9}, "Sn": {"Vzz_1e21_V_per_m2": -0.22, "asymmetry": 0.0}, "W": {"Vzz_1e21_V_per_m2": 6.92, "asymmetry": 0.0}, "S1": {"Vzz_1e21_V_per_m2": 0.56, "asymmetry": 0.97, "isotope": "33S", "quadrupole_coupling_size_MHz": 0.945, "highest_NQR_line_MHz": 0.542}, "S2": {"Vzz_1e21_V_per_m2": 11.0, "asymmetry": 0.07, "isotope": "33S", "quadrupole_coupling_size_MHz": 18.5, "highest_NQR_line_MHz": 9.25}}}, "ground_state": {"method": "r²SCAN", "program": "dft", "energy_above_hull_meV_per_atom": 51, "magnetic_order": "none"}, "notes_on_the_results": {"notes": ["By Löwdin's projections, Cu1's d orbitals hold 9.75 electrons, and dxy + dx²−y² − (dxz + dyz)/2 − dz² is −0.03, with z along the axis of Vzz; Cu2's d orbitals hold 9.75 electrons, and dxy + dx²−y² − (dxz + dyz)/2 − dz² is +0.04, with z along the axis of Vzz. These counts move charge from anions to cations, so they compare only between sites with like neighbours, and to about 0.03 electron. A positive imbalance makes Vzz more positive, but uneven p orbitals, which aren't counted, often outweigh it.", "At Sn, W, S1 and S2, a coarser mesh of k-points may change the gradient by up to a quarter, or by 0.04 × 10²¹ V/m² where it is small.", "Where the asymmetry is near 1, Vzz's sign and axis say little.", "The remaining notes are on the crystal's structure and ground state.", "The crystal lies 51 meV per atom above another structure of this formula, one from OQMD in space group F-43m."]}, "run_times": {"this_property": ["r²SCAN single point with electric field gradients (16 atoms, 600 k-points): 34 s on 16 vCPUs (Intel Xeon).", "r²SCAN single point with electric field gradients (16 atoms, 300 k-points): 73 s on 4 vCPUs (Intel Xeon).", "r²SCAN single point (16 atoms, 700 k-points): 65 s on 16 vCPUs (Intel Xeon).", "Together these used 31 vCPU-minutes."]}}